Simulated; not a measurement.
{"formula": "CuIn2Te4", "space_group": "C2/m", "property": "relaxed structure and formation energy", "method": {"name": "r²SCAN+rVV10", "program": "dft"}, "notes": ["A learned potential took the relaxation's first steps, and DFT finished it. No distortion of lower symmetry was looked for, except any that an order of spins or orbitals brings, so the crystal may be unstable against one.", "The values with spin–orbit coupling rest on a further run, with no atom moved. All the others leave it out.", "The hull is built from a list of measured and predicted phases of these elements, in the same method. Most of those were relaxed by a learned potential and then loosely by DFT, which in a few left the potential's cell as it was.", "In our tests the cohesive energies of 22 transition metals missed by 0.4 eV per atom on average, and a compound carries its elements' errors in proportion.", "The states at the Fermi level are averaged over about 0.1 eV.", "A label such as Te1 counts that element's sites, in the structure's order.", "The formation energy is relative to fcc Cu, fcc In and trigonal Te.", "Our list of phases has no other structure of this formula, so none was compared."], "structure": {"cell": {"a": 13.455, "b": 4.137, "c": 7.637, "beta": 102.58}, "sites": [["Cu", "2a", 0, 0, 0], ["In", "4i", 0.3129, 0, 0.3449], ["Te", "4i", 0.1095, 0, 0.4051], ["Te", "4i", 0.377, 0, 0.0228]], "relaxed_in": "r²SCAN+rVV10", "before_relaxation": {"source": "a calculated one from the Alexandria database", "space_group": "C2/m", "cell": {"a": 13.641, "b": 4.198, "c": 7.775, "beta": 100.49}, "sites": [["Cu", "2a", 0, 0, 0], ["In", "4i", 0.3163, 0, 0.3491], ["Te", "4i", 0.111, 0, 0.4053], ["Te", "4i", 0.3783, 0, 0.0227]]}}, "values": {"formation_energy_eV_per_atom": -0.257, "energy_above_hull_meV_per_atom": 87, "cohesive_energy_eV_per_atom": 3.03, "band_gap_eV": 0.0, "states_at_fermi_level_per_eV_per_atom": 0.2, "unenhanced_sommerfeld_coefficient_mJ_per_K2_per_mol_of_atoms": 0.46, "density_g_per_cm3": 6.43, "volume_Å3_per_atom": 29.64, "magnetic_order": "none", "formation_energy_with_spin_orbit_eV_per_atom": -0.254, "band_gap_with_spin_orbit_eV": 0.0, "states_at_fermi_level_with_spin_orbit_per_eV_per_atom": 0.2, "dimensions_of_bonding": 3, "is_polar": false, "nearest_neighbours_Å": {"Cu–Te": 2.68, "In–Te": 2.78}, "neighbours": {"Cu": "6 Te (4 at 2.68 and 2 at 3.12 Å) [CuTe₆ octahedron, uneven bonds, angles 79 to 101°]", "In": "4 Te (1 at 2.78, 2 at 2.85 and 1 at 2.87 Å) [InTe₄, with angles of 93, 97, 117 and 129°]", "Te1": "3 In (2 at 2.85 and 1 at 2.87 Å) and 1 Cu at 3.12 Å", "Te2": "2 Cu at 2.68 Å and 1 In at 2.78 Å"}, "shortest_distances_of_other_pairs_Å": {"In–In": 3.81}, "lowest_mixture_of_other_formulas": [{"formula": "CuIn5Te8", "space_group": "C2", "share_of_atoms": 0.5, "formation_energy_eV_per_atom": -0.403, "structure_is_from": "the Materials Project"}, {"formula": "CuInTe2", "space_group": "I-42d", "share_of_atoms": 0.429, "formation_energy_eV_per_atom": -0.333, "structure_is_from": "the Materials Project"}, {"formula": "Te", "share_of_atoms": 0.071}], "energy_above_that_mixture_meV_per_atom": 87}, "notes_on_the_results": {"notes": ["Through its 6 Te, Cu shares edges with 2 Cu, and corners with 10 In. Through its 4 Te, In shares edges with 2 In, and corners with 5 Cu and 2 In (In–Te–In 93°).", "No lower state came from starting with parallel or opposed spins."], "on_the_method": {"known_error": "On compounds with a large volume per atom in our tests, it missed measured formation enthalpies by 0.06 eV per atom and volumes by 1.7% on average. Its competing phases and elements may have used any of our builds. Put on one zero, their energies agreed within 0.13 meV per atom in nine of ten, but about one magnetic run in fifty ended in another state."}}, "run_times": {"relaxation_and_ground_state": ["The learned potential PET-MAD, first guess at the structure, which DFT may not use (7 atoms): 11 s on 4 vCPUs (AMD EPYC).", "r²SCAN+rVV10 single point, 3 runs (7 atoms): from 15 s (200 k-points, light settings) to 20 s (48 k-points, spin-polarised) on 4 vCPUs (Intel Xeon), summing to 52 s.", "r²SCAN+rVV10 single point, 8 runs: from 6 s (7 atoms, 200 k-points, spin-polarised, light settings) to 21 s (14 atoms, 96 k-points, spin-polarised, light settings) on 16 vCPUs, summing to 1.8 min.", "r²SCAN+rVV10 relaxation, 2 runs (7 atoms, 200 k-points): 7 s (2 steps) and 26 s (9 steps) on 16 vCPUs (Intel Xeon).", "r²SCAN+rVV10 single point with band energies (7 atoms, 225 k-points, bands at 282 k-points): 35 s on 16 vCPUs (Intel Xeon).", "r²SCAN+rVV10 single point with density of states (7 atoms, 108 k-points, 864-point k-mesh for the density of states): 13 s on 16 vCPUs (Intel Xeon).", "r²SCAN+rVV10+SOC single point with density of states (7 atoms, 108 k-points, 864-point k-mesh for the density of states): 60 s on 16 vCPUs (Intel Xeon).", "Together these used 70 vCPU-minutes."]}}